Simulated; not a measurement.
{"formula": "SrMoO3", "space_group": "C2/m", "property": "a calculation that gave no result", "of": {"calculation": "a search for hops in a learned potential", "settings": {"ion": "Sr", "by": "interstitial"}}, "method": {"name": "a search for hops in a learned potential, for the crystal as relaxed in r²SCAN+U (U = 2.7 eV on Mo)", "program": "UPET 0.3.1, and the DFT code"}, "notes": ["The remaining notes are on the crystal's structure and ground state.", "The gap in r²SCAN+U may be too narrow, but a U on Mo or W can also open a gap in a crystal that is really a metal.", "r²SCAN+U can choose the wrong magnetic order, or give one to a crystal that really has none.", "With a U, an order of the d orbitals can distort a crystal far more than it really does."], "caution": "The crystal's structure or ground state is in some doubt; see the notes after the results.", "structure": {"cell": {"a": 7.874, "b": 8.086, "c": 5.596, "beta": 133.94}, "sites": [["Sr", "4i", 0.2489, 0, 0.4986], ["Mo", "4e", 0.25, 0.25, 0], ["O", "4g", 0, 0.2223, 0], ["O", "4h", 0, 0.2142, 0.5], ["O", "4i", 0.3062, 0, 0.0582]], "relaxed_in": "r²SCAN+U (U = 2.7 eV on Mo)", "starting_structure": "a calculated one from the Materials Project"}, "ground_state": {"method": "r²SCAN+U", "program": "dft", "energy_above_hull_meV_per_atom": 9, "magnetic_order": "antiferromagnetic"}, "notes_on_the_results": {"notes": ["No barrier is given for interstitial Sr, since the search in the learned potential failed to reach the saddle of a hop that may decide the barrier. So DFT had no sound path to calculate. The search ran in the learned potential PET-OMat, in a supercell of 80 atoms that repeats every 11.2 Å, with the crystal's lattice held. The interstitial and its saddles were then relaxed again in a cell of 320 atoms (16.1 Å), whose energies are given. The potential has no notion of charge. In PET-OMat the perfect supercell is slightly unstable: relaxed from small random shifts, its atoms end up to 0.31 Å from their sites, and its energy falls by 5.3 meV per atom, or 0.43 eV in all. The hops are those of the distorted supercell, with one of each kind standing for the rest. The interstitial can rest in several forms. Form A is a pair of Sr atoms 2.44 Å apart that share one Sr site. Form B, which is 0.01 eV lower, is a pair of Sr atoms 2.44 Å apart that share one Sr site. Energies are counted from the interstitial's lowest form. The interstitial's lowest hops are one from form B to form A, in which the interstitial only turns in place, 2 atoms moving by 1.75 and 1.49 Å, with its saddle at 1.12 eV; one from form B to form B, in which 3 atoms move together, by 1.54, 1.23 and 1.23 Å, at 1.23 eV; one from form B to form B, in which 3 atoms move together, by 1.49, 1.22 and 1.22 Å, at 1.39 eV; one from form A to form A, in which 3 atoms move, but not in step, by 4.02, 1.23 and 1.22 Å, at 1.45 eV; one from form B to form A, in which 3 atoms move together, by 2.98, 1.22 and 1.22 Å, at 1.48 eV in the smaller cell. A saddle that is given only for the smaller cell couldn't be followed into the larger. Of 40 candidate hops, 12 were followed to a saddle. As the potential relaxes them, without DFT, the hops that it followed to a saddle cross the crystal along a at 1.39 eV, which is at best an upper limit. That figure doesn't count as a value. Halfway along, and roughly relaxed by the potential in the smaller cell, one hop whose saddle wasn't reached lies at 0.18 eV. The search broke down there, so that is no result. Its band had its highest image at 8.88 eV when given up, which is no result either. Every barrier, place, length and energy here, but the perfect crystal's, comes from structures that the learned potential relaxed and DFT didn't. Fixed settings of the search for hops, unless a run says otherwise: BFGS relaxes the defect's forms to 0.015 eV/Å or for 150 steps, whichever comes first. Each hop is first relaxed halfway along, in up to 5 of the roomiest ways past the atoms in between. Only hops that may bear on a barrier, and a few more, get a band, by one of those ways. Another way gets one only if its middle lies below that band's top, so a lower way can be missed. A band starts with 5 to 9 images between its ends, and has springs of 1 eV/Å² and the improved tangent. FIRE moves it to 0.3 eV/Å or for 25 steps, and then, with its top image climbing and looser limits for the others, to 0.04 eV/Å or for 80 steps. A band that passes a resting place is split there. A top image that hasn't settled is then moved on its own, by BFGS. A hop is given up if its ends relax to other places, if over 0.12 eV/Å is left on its top image, or if an atom jumps over 2.2 Å between images. In a larger cell BFGS relaxes each form and saddle to 0.01 eV/Å or for 110 steps, with a saddle kept from moving along its band. Any band still running 120 minutes into the search is stopped, and so is any relaxation at 180 minutes. Within one search, any second potential only recalculates the energies, with no atom moved, and its figures aren't given here.", "The remaining notes are on the crystal's structure and ground state.", "The crystal's relaxation began in space group Imma with 10 atoms in the primitive cell, and didn't keep that symmetry.", "The crystal lies 9 meV per atom above another structure of this formula, one from the Materials Project in space group P-1.", "Against the structure on which the magnetic orders were first compared, the lowest one's relaxation strains the crystal by up to 1.3% and shifts atoms by up to 0.09 Å."]}, "run_times": {"this_calculation": ["The learned potential PET-OMat, relaxations and nudged elastic bands for an interstitial's hops, then single points of the smaller cell in MACE-MPA-0 (81 atoms, at least 12 paths, minima and saddles relaxed again with 321 atoms): 2.2 h on 16 vCPUs (AMD EPYC)."]}}